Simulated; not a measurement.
{"formula": "DyVO4", "space_group": "I4_1/amd", "property": "Seebeck coefficient against doping and temperature", "of": {"carriers": "holes"}, "method": {"name": "Boltzmann equation at a constant relaxation time, on r²SCAN's bands with spin–orbit coupling", "program": "VASP 6.6.1 and BoltzTraP2 26.3.1", "known_error": "In our only tests with gaps over 1 eV in r²SCAN, on three oxides and TiCoSb, whose gaps reach 2.2 eV, it fell short of all 14 measured coefficients, typically by a third."}, "notes": ["The bands are VASP's, with its own PAW files, since our DFT code can't give spin–orbit coupling with the PAW files that we made to hold 4f in the core. So their gap without the coupling can differ from the ground state's.", "BoltzTraP2 interpolated the bands from 112 k-points that symmetry leaves distinct, and misses further points near the edges by about 1 meV.", "Each mass is that of one parabolic band with as many holes and the same conductivity or Seebeck coefficient.", "The values without an axis are for grains of all orientations side by side.", "While one sign of carrier conducts, the coefficient depends on how the relaxation time changes with energy, and not on its length. The second set of values has scattering in proportion to the density of states, which in doped crystals missed measurements by more, nearly always falling short, and sometimes had the wrong sign.", "Doping only moves the Fermi level in the static crystal's bands, which is crude at 10²¹ per cm³. Phonon drag and polarons are left out, and whether the crystal can be so doped or so heated isn't calculated.", "The remaining notes are on the crystal's structure and ground state.", "Dy is calculated as trivalent, with its 4f electrons held in the core, so their moment and levels are left out. Its PAW file is pslibrary's, regenerated with an added f projector that was set by agreement with VASP.", "The gap in r²SCAN is usually too narrow, but the 4f levels that are left out, above all Pr's and Tb's, can really lie inside a wide gap, and make the real one narrower still."], "caution": "Some of these results are doubtful; see the notes after them.", "structure": {"origin_choice": 2, "cell": {"a": 7.122, "c": 6.269}, "sites": [["Dy", "4a", 0, 0.75, 0.125], ["V", "4b", 0, 0.25, 0.375], ["O", "16h", 0, 0.066, 0.2008]], "relaxed_in": "r²SCAN", "starting_structure": "a measured one from the Crystallography Open Database"}, "values": {"net_doping_per_cm3": [1e+18, 1e+19, 1e+20, 1e+21], "seebeck_coefficient_microvolt_per_K": {"300 K": [725, 527, 330, 152], "600 K": [830, 632, 434, 244], "900 K": [878, 680, 482, 286]}, "seebeck_coefficient_with_scattering_by_density_of_states_microvolt_per_K": {"300 K": [676, 478, 281, 102], "600 K": [767, 569, 372, 185], "900 K": [828, 629, 432, 241]}, "seebeck_coefficient_by_axis_microvolt_per_K": {"a": {"300 K": [715, 517, 321, 144], "600 K": [820, 622, 424, 236], "900 K": [872, 674, 476, 281]}, "c": {"300 K": [761, 562, 365, 176], "600 K": [856, 658, 460, 265], "900 K": [894, 696, 497, 299]}}, "conductivity_over_relaxation_time_1e18_per_ohm_m_s": {"300 K": [0.0067, 0.067, 0.67, 6.8], "600 K": [0.0067, 0.067, 0.67, 6.8], "900 K": [0.0066, 0.066, 0.66, 6.6]}, "conductivity_over_relaxation_time_by_axis_1e18_per_ohm_m_s": {"a": {"300 K": [0.008, 0.08, 0.8, 7.6], "600 K": [0.0074, 0.074, 0.74, 7.3], "900 K": [0.007, 0.07, 0.7, 6.9]}, "c": {"300 K": [0.0041, 0.041, 0.42, 5.0], "600 K": [0.0054, 0.054, 0.54, 5.7], "900 K": [0.0059, 0.059, 0.59, 6.0]}}, "fermi_level_below_the_valence_band_top_eV": {"300 K": [-0.15, -0.09, -0.03, 0.05], "600 K": [-0.36, -0.24, -0.12, 0.01], "900 K": [-0.6, -0.42, -0.24, -0.05]}, "conductivity_mass_in_electron_masses": {"300 K": [4.2, 4.2, 4.2, 4.2], "600 K": [4.2, 4.2, 4.2, 4.2], "900 K": [4.3, 4.3, 4.3, 4.3]}, "seebeck_mass_in_electron_masses": {"300 K": [6.0, 6.0, 6.0, 6.2], "600 K": [6.8, 6.8, 6.8, 7.0], "900 K": [6.6, 6.6, 6.6, 6.5]}, "highest_power_factor_over_relaxation_time_1e10_W_per_m_K2_s": {"300 K": 16, "600 K": 40, "900 K": 54}, "doping_at_that_power_factor_per_cm3": {"300 K": 1e+21, "600 K": 1e+21, "900 K": 1e+21}, "seebeck_coefficient_at_that_power_factor_microvolt_per_K": {"300 K": 152, "600 K": 244, "900 K": 286}, "gap_of_these_bands_eV": 3.33}, "ground_state": {"method": "r²SCAN", "program": "our DFT code", "energy_above_hull_meV_per_atom": 0, "magnetic_order_without_4f_moments": "none"}, "notes_on_the_results": {"notes": ["The bands have a gap of 3.33 eV, against a gap of 3.34 eV without spin–orbit coupling. The 4f electrons of Dy are held in the core. That leaves out their moments, which would scatter the carriers, and their levels, which may lie in the gap and trap them.", "Within 0.3 eV of their top, the valence bands have maxima at Γ (one valley), at a point near k = (0, 0, 0.38) (2 valleys, 0.13 eV lower) and at a point near k = (0, 0, 0.4) (2 valleys, 0.17 eV lower). Here k is in the reciprocal axes of the conventional cell. Valleys with a barrier of under 15 meV between them count as one.", "The highest power factor is sought among the dopings of 10¹⁷ to 10²¹ per cm³ that give the coefficient the carriers' own sign, and leave the Fermi level within 0.5 eV of the gap. At 300, 600 and 900 K it is still rising at one of those limits.", "The remaining notes are on the crystal's structure and ground state.", "Learned potentials relaxed some other structures of this formula and put them higher, and DFT didn't calculate them, so one may still be lower."]}, "run_times": {"this_property": ["VASP, r²SCAN single point, 2 runs (12 atoms): 78 s (3×3×3 k-mesh, light settings) and 3.4 min (5×5×5 k-mesh) on 4 vCPUs (AMD EPYC).", "VASP, r²SCAN single point with band energies (12 atoms, 4×4×4 k-mesh, bands at 79 k-points): 11 min on 4 vCPUs (AMD EPYC).", "VASP, r²SCAN+SOC single point with band energies, 2 runs (12 atoms, 4×4×4 k-mesh): 13 min (bands at 36 k-points) and 16 min (bands at 104 k-points) on 16 vCPUs.", "BoltzTraP2, band interpolation and Boltzmann transport (12 atoms, 13 bands, 112 irreducible k-points): 5 s on 4 vCPUs (Intel Xeon).", "BoltzTraP2, band interpolation and search for valleys (12 atoms, 13 bands, 112 irreducible k-points): 2 s on 4 vCPUs (Intel Xeon).", "Together these used 8.8 vCPU-hours."]}}